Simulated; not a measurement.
{"formula": "CuSc5Te8", "space_group": "F-43m", "property": "infrared spectrum", "method": {"name": "r²SCAN+rVV10, from the harmonic vibrations at Γ and the Born charges, with the response to a field in r²SCAN", "program": "dft", "known_error": "In our tests of r²SCAN on 200 measured infrared and Raman lines of 41 crystals, half of the frequencies were within 1.6% and nine in ten within 7%, soft ones worst, but no intensity was compared with a measurement."}, "notes": ["By symmetry, the optical modes are 3A1 + 3E, seen in Raman spectra alone; 7T2, seen in both Raman and infrared spectra; and 3T1, seen in neither.", "Only a few kinds of bond are examined in naming a mode's motion, so it may also stretch others.", "The lines are at their harmonic, transverse frequencies. Stability away from Γ wasn't calculated. Intensities are areas, averaged over directions and for a mole of the formula as it's written. A relative one has the largest as 100, and is null where symmetry forbids the line. Only the main shares of the kinetic energy are given.", "The values leave out spin–orbit coupling.", "The remaining notes are on the crystal's structure and ground state.", "r²SCAN+rVV10 puts Cu's and Ag's filled d levels too high, so such a compound's gap is typically 0.6 to 1.1 eV too narrow, and can close.", "With spin–orbit coupling a gap in r²SCAN+rVV10 is usually too narrow, so it needn't be nearer the real one than the gap without."], "structure": {"cell": {"a": 11.921}, "sites": [["Cu", "4a", 0, 0, 0], ["Sc", "4c", 0.25, 0.25, 0.25], ["Sc", "16e", 0.6316, 0.6316, 0.6316], ["Te", "16e", 0.3836, 0.3836, 0.3836], ["Te", "16e", 0.8739, 0.8739, 0.8739]], "relaxed_in": "r²SCAN+rVV10", "starting_structure": "a calculated one from the Alexandria database"}, "values": {"infrared_active_lines": 7, "strongest_line_cm-1": 179, "its_intensity_km_per_mol": 3443, "total_intensity_km_per_mol": 5401, "highest_polar_longitudinal_frequency_cm-1": 262, "lines": [{"frequency_cm-1": 53, "symmetry": "T1", "relative_intensity": null, "raman_active": false, "kinetic_energy": "Te 83%, Sc 17%"}, {"frequency_cm-1": 58, "symmetry": "T2", "relative_intensity": 0, "raman_active": true, "kinetic_energy": "Te 75%, Sc 18%"}, {"frequency_cm-1": 76, "symmetry": "E", "relative_intensity": null, "raman_active": true, "kinetic_energy": "Te 80%, Sc 20%"}, {"frequency_cm-1": 82, "symmetry": "T2", "relative_intensity": 1, "raman_active": true, "kinetic_energy": "Te 62%, Cu 30%"}, {"frequency_cm-1": 86, "symmetry": "T1", "relative_intensity": null, "raman_active": false, "kinetic_energy": "Te 100%"}, {"frequency_cm-1": 89, "symmetry": "E", "relative_intensity": null, "raman_active": true, "kinetic_energy": "Te 100%"}, {"frequency_cm-1": 114, "symmetry": "T2", "relative_intensity": 0, "raman_active": true, "kinetic_energy": "Te 94%"}, {"frequency_cm-1": 138, "symmetry": "A1", "relative_intensity": null, "raman_active": true, "kinetic_energy": "Te 91%"}, {"frequency_cm-1": 146, "symmetry": "T2", "relative_intensity": 0, "raman_active": true, "kinetic_energy": "Cu 51%, Te 45%", "motion": "stretches Cu–Te"}, {"frequency_cm-1": 161, "symmetry": "A1", "relative_intensity": null, "raman_active": true, "kinetic_energy": "Te 100%"}, {"frequency_cm-1": 176, "symmetry": "T1", "relative_intensity": null, "raman_active": false, "kinetic_energy": "Sc 83%, Te 17%", "motion": "stretches Sc–Te"}, {"frequency_cm-1": 179, "symmetry": "T2", "relative_intensity": 100, "raman_active": true, "kinetic_energy": "Sc 85%", "motion": "stretches Sc–Te"}, {"frequency_cm-1": 180, "symmetry": "E", "relative_intensity": null, "raman_active": true, "kinetic_energy": "Sc 80%, Te 20%", "motion": "stretches Sc–Te"}, {"frequency_cm-1": 237, "symmetry": "T2", "relative_intensity": 55, "raman_active": true, "kinetic_energy": "Sc 76%, Te 24%", "motion": "stretches Sc–Te"}, {"frequency_cm-1": 256, "symmetry": "T2", "relative_intensity": 0, "raman_active": true, "kinetic_energy": "Sc 91%", "motion": "stretches Sc–Te"}, {"frequency_cm-1": 257, "symmetry": "A1", "relative_intensity": null, "raman_active": true, "kinetic_energy": "Sc 91%", "motion": "stretches Sc–Te"}]}, "ground_state": {"method": "r²SCAN+rVV10", "program": "dft", "energy_above_hull_meV_per_atom": 70, "magnetic_order": "none"}, "notes_on_the_results": {"notes": ["The Born charges, as means over directions and each element's atoms, are 1.30 for Cu, 3.54 for Sc and −2.38 for Te. A line's dipole needn't follow from the mean Born charges, since their principal values run from 3.05 to 4.68 for Sc and from −3.42 to −2.03 for Te. A flat surface's strongest phonon polariton, at which the permittivity is −1, lies at 259 cm⁻¹, and most of its motion is that of lines of higher frequency than the one at 179 cm⁻¹."]}, "run_times": {"this_property": ["r²SCAN+rVV10 finite-difference Γ-point phonons with their ground state (14 atoms, 5×5×5 k-mesh): 2.3 min on 16 vCPUs (Intel Xeon).", "r²SCAN DFPT permittivity and Born charges with their ground state (14 atoms, 5×5×5 k-mesh, further k-points of its own for the field's response): 44 s on 16 vCPUs (AMD EPYC).", "Together these used 49 vCPU-minutes."]}}